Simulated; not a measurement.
{"formula": "Ni4IrSn", "space_group": "C2/m", "property": "orbital make-up of the electronic states", "method": {"name": "r²SCAN, with Löwdin's projections of the states", "program": "our DFT code", "known_error": "In our tests on 61 crystals, our DFT code and VASP agreed within 0.05 eV on a centre and 1 point on a share nine times in ten, but another choice of orbitals often changes a share by 10 to 60% of itself, and typically moves a centre by 0.1 eV, or by 0.3 for an early metal's d and 0.7 for a metal's p."}, "notes": ["Our DFT code projects the states on free atoms' orbitals, made orthogonal by Löwdin's method, and our own script averages over energy, so counts and shares are approximate.", "A shell's centre is the mean energy of the middle 80% of its filled states, over all its element's atoms, and its marks are the means around their 10% and 90% points. Its count includes its share of the bonds, so a formally empty shell has one too.", "Energies are from the Fermi level, and states are counted down to −12 eV, or −17 for Sn 5s and Sn 5p. A shell may have gaps between its marks, so its centre is a mean and needn't be a level. Weight in a distant band can pull a mark far out, and the centre too.", "Densities of states are of both spins, and are converged to about 5%, except beside narrow peaks and in dips. Those at the Fermi level are averaged over about 0.1 eV, so beside a steep edge they take in its tail.", "The rest of the states lies in shells that aren't named, such as most elements' outer s, or in no orbital, as between the atoms. Most metals' empty p shells aren't projected on, so their neighbours' counts and shares take in part of that weight.", "These states are calculated without spin–orbit coupling, which would split Ir 5d and Sn 5p."], "caution": "The crystal's structure or ground state is in some doubt; see the notes after the results.", "values": {"filled_shells": {"Ni 3d": {"electrons_per_atom": 8.9, "centre_eV": -1.9, "lower_mark_eV": -3.9, "upper_mark_eV": -0.6}, "Ir 5d": {"electrons_per_atom": 8.1, "centre_eV": -3.35, "lower_mark_eV": -5.4, "upper_mark_eV": -0.6}, "Sn 5s": {"electrons_per_atom": 1.4, "centre_eV": -9.17, "lower_mark_eV": -10.7, "upper_mark_eV": -4.3}, "Sn 5p": {"electrons_per_atom": 3.0, "centre_eV": -4.86, "lower_mark_eV": -7.1, "upper_mark_eV": -2.1}}, "states_at_the_fermi_level_per_eV_per_atom": 0.75, "mean_states_per_eV_per_atom_in_ranges_from_the_fermi_level": {"−1.5 to 0 eV": 1.84, "−0.3 to 0 eV": 0.97, "0 to 0.3 eV": 0.84, "0 to 1.5 eV": 0.57}, "shares_at_the_fermi_level_percent": {"Ni 3d": 65, "Ir 5d": 24, "Sn 5p": 4, "Sn 5s": 1, "the rest": 6}, "states_at_the_fermi_level_per_eV_per_atom_of_its_element": {"Ni 3d": 0.73, "Ir 5d": 1.07, "Sn 5s": 0.054, "Sn 5p": 0.18}}, "structure": {"cell": {"a": 4.49, "b": 7.807, "c": 4.465, "beta": 105.74}, "sites": [["Ni", "4g", 0, 0.324, 0], ["Ni", "4h", 0, 0.1669, 0.5], ["Ir", "2a", 0, 0, 0], ["Sn", "2d", 0, 0.5, 0.5]], "relaxed_in": "r²SCAN", "starting_structure": "a calculated one from the Alexandria database"}, "ground_state": {"method": "r²SCAN", "program": "our DFT code", "energy_above_hull_meV_per_atom": 71, "magnetic_order": "antiferromagnetic", "kind_of_order_is_decided_in_this_method": false}, "notes_on_the_results": {"notes": ["Within 1.5 eV of the Fermi level the density of states, per eV and atom and averaged over about 0.1 eV, is highest (2.59) at −0.80 eV. Within 1.5 eV of the Fermi level it is lowest (0.35) at the upper end of that range.", "The remaining notes are on the crystal's structure and ground state.", "The magnetic order is undecided, since the lowest states are too close to rank with confidence. DFT often gives a metal weak moments that the real one lacks, so this one's may not be real.", "The moments vanish in a run with spin–orbit coupling, so the magnetic order that is given may exist only without it."]}, "run_times": {"this_property": ["Our DFT code, r²SCAN single point with density of states (12 atoms, 324 k-points, 2,312-point k-mesh for the density of states, spin-polarised): 80 s on 16 vCPUs (AMD EPYC)."]}}